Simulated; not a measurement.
{"formula": "Na3Sr3GaAs4", "space_group": "P6_3mc", "property": "infrared spectrum", "method": {"name": "r²SCAN+rVV10, from the harmonic vibrations at Γ and the Born charges, with the response to a field in r²SCAN", "program": "dft", "known_error": "In our tests of r²SCAN on 200 measured infrared and Raman lines of 41 crystals, half of the frequencies were within 1.6% and nine in ten within 7%, soft ones worst, but no intensity was compared with a measurement."}, "notes": ["By symmetry, the optical modes are 11E2, seen in Raman spectra alone; 7A1 + 10E1, seen in both Raman and infrared spectra; and 3A2 + 8B1 + 3B2, seen in neither.", "Only a few kinds of bond are examined in naming a mode's motion, so it may also stretch others.", "The lines are at their harmonic, transverse frequencies. Stability away from Γ wasn't calculated. Intensities are areas, averaged over directions and for a mole of the formula as it's written. A relative one has the largest as 100, and is null where symmetry forbids the line. Brackets give the direction of the field that is absorbed. Only the main shares of the kinetic energy are given."], "caution": "Some of these results are doubtful; see the notes after them.", "structure": {"cell": {"a": 9.558, "c": 7.522}, "sites": [["Na", "6c", 0.1354, 0.8646, 0], ["Sr", "6c", 0.4782, 0.5218, 0.3306], ["Ga", "2b", "1/3", "2/3", 0.7042], ["As", "2b", "1/3", "2/3", 0.0473], ["As", "6c", 0.1887, 0.8113, 0.6098]], "relaxed_in": "r²SCAN+rVV10", "starting_structure": "a measured one from the Crystallography Open Database"}, "values": {"infrared_active_lines": 17, "strongest_line_cm-1": 154, "its_intensity_km_per_mol": 417, "total_intensity_km_per_mol": 2454, "highest_polar_longitudinal_frequency_cm-1": 246, "lines": [{"frequency_cm-1": 66, "symmetry": "E2", "relative_intensity": null, "raman_active": true, "kinetic_energy": "Sr 68%, As 26%"}, {"frequency_cm-1": 74, "symmetry": "E1 (⊥ c)", "relative_intensity": 3, "raman_active": true, "kinetic_energy": "Na 61%, Sr 30%"}, {"frequency_cm-1": 76, "symmetry": "E2", "relative_intensity": null, "raman_active": true, "kinetic_energy": "Sr 54%, As 29%"}, {"frequency_cm-1": 82, "symmetry": "E2", "relative_intensity": null, "raman_active": true, "kinetic_energy": "Sr 38%, Na 32%, As 20%"}, {"frequency_cm-1": 82, "symmetry": "B1", "relative_intensity": null, "raman_active": false, "kinetic_energy": "As 35%, Ga 31%, Sr 25%", "motion": "shifts GaAs₄ groups"}, {"frequency_cm-1": 84, "symmetry": "B2", "relative_intensity": null, "raman_active": false, "kinetic_energy": "Sr 79%, As 20%"}, {"frequency_cm-1": 90, "symmetry": "A2", "relative_intensity": null, "raman_active": false, "kinetic_energy": "Sr 98%"}, {"frequency_cm-1": 93, "symmetry": "E1 (⊥ c)", "relative_intensity": 0, "raman_active": true, "kinetic_energy": "As 55%, Na 35%"}, {"frequency_cm-1": 95, "symmetry": "E2", "relative_intensity": null, "raman_active": true, "kinetic_energy": "Na 68%, Sr 17%"}, {"frequency_cm-1": 97, "symmetry": "A1 (∥ c)", "relative_intensity": 27, "raman_active": true, "kinetic_energy": "Sr 50%, Ga 21%, Na 21%"}, {"frequency_cm-1": 101, "symmetry": "E2", "relative_intensity": null, "raman_active": true, "kinetic_energy": "As 64%, Sr 18%"}, {"frequency_cm-1": 105, "symmetry": "E1 (⊥ c)", "relative_intensity": 61, "raman_active": true, "kinetic_energy": "As 65%, Sr 19%"}, {"frequency_cm-1": 105, "symmetry": "B1", "relative_intensity": null, "raman_active": false, "kinetic_energy": "Na 65%, Ga 16%"}, {"frequency_cm-1": 111, "symmetry": "A1 (∥ c)", "relative_intensity": 9, "raman_active": true, "kinetic_energy": "Na 58%, Sr 36%"}, {"frequency_cm-1": 112, "symmetry": "A2", "relative_intensity": null, "raman_active": false, "kinetic_energy": "As 88%", "motion": "turns GaAs₄ groups"}, {"frequency_cm-1": 112, "symmetry": "E2", "relative_intensity": null, "raman_active": true, "kinetic_energy": "Sr 51%, As 37%"}, {"frequency_cm-1": 114, "symmetry": "B1", "relative_intensity": null, "raman_active": false, "kinetic_energy": "As 51%, Na 29%, Sr 20%"}, {"frequency_cm-1": 116, "symmetry": "E2", "relative_intensity": null, "raman_active": true, "kinetic_energy": "As 62%, Sr 24%", "motion": "bends GaAs₄ groups"}, {"frequency_cm-1": 118, "symmetry": "B2", "relative_intensity": null, "raman_active": false, "kinetic_energy": "As 71%, Na 15%", "motion": "turns GaAs₄ groups"}, {"frequency_cm-1": 120, "symmetry": "E1 (⊥ c)", "relative_intensity": 40, "raman_active": true, "kinetic_energy": "As 48%, Sr 30%"}, {"frequency_cm-1": 120, "symmetry": "A1 (∥ c)", "relative_intensity": 3, "raman_active": true, "kinetic_energy": "Sr 45%, As 23%, Ga 20%"}, {"frequency_cm-1": 123, "symmetry": "E1 (⊥ c)", "relative_intensity": 32, "raman_active": true, "kinetic_energy": "Sr 58%, As 27%"}, {"frequency_cm-1": 132, "symmetry": "E1 (⊥ c)", "relative_intensity": 0, "raman_active": true, "kinetic_energy": "As 47%, Sr 36%"}, {"frequency_cm-1": 134, "symmetry": "A1 (∥ c)", "relative_intensity": 55, "raman_active": true, "kinetic_energy": "As 58%, Sr 19%", "motion": "bends GaAs₄ groups"}, {"frequency_cm-1": 143, "symmetry": "E1 (⊥ c)", "relative_intensity": 0, "raman_active": true, "kinetic_energy": "Sr 49%, Na 41%"}, {"frequency_cm-1": 147, "symmetry": "E2", "relative_intensity": null, "raman_active": true, "kinetic_energy": "As 56%, Na 23%, Sr 21%"}, {"frequency_cm-1": 149, "symmetry": "B1", "relative_intensity": null, "raman_active": false, "kinetic_energy": "Sr 42%, As 34%"}, {"frequency_cm-1": 150, "symmetry": "A1 (∥ c)", "relative_intensity": 87, "raman_active": true, "kinetic_energy": "Na 67%, As 27%"}, {"frequency_cm-1": 154, "symmetry": "E1 (⊥ c)", "relative_intensity": 100, "raman_active": true, "kinetic_energy": "As 59%, Na 23%"}, {"frequency_cm-1": 160, "symmetry": "B1", "relative_intensity": null, "raman_active": false, "kinetic_energy": "Sr 36%, As 33%, Na 29%"}, {"frequency_cm-1": 167, "symmetry": "E2", "relative_intensity": null, "raman_active": true, "kinetic_energy": "As 56%, Na 37%"}, {"frequency_cm-1": 169, "symmetry": "B1", "relative_intensity": null, "raman_active": false, "kinetic_energy": "As 42%, Sr 35%, Na 22%"}, {"frequency_cm-1": 182, "symmetry": "A1 (∥ c)", "relative_intensity": 9, "raman_active": true, "kinetic_energy": "As 60%, Ga 17%, Na 16%", "motion": "stretches Ga–As"}, {"frequency_cm-1": 184, "symmetry": "B1", "relative_intensity": null, "raman_active": false, "kinetic_energy": "As 42%, Ga 24%, Na 18%", "motion": "stretches Ga–As"}, {"frequency_cm-1": 197, "symmetry": "A1 (∥ c)", "relative_intensity": 24, "raman_active": true, "kinetic_energy": "As 77%, Ga 21%", "motion": "stretches Ga–As"}, {"frequency_cm-1": 204, "symmetry": "B1", "relative_intensity": null, "raman_active": false, "kinetic_energy": "As 53%, Ga 17%, Sr 17%", "motion": "stretches Ga–As"}, {"frequency_cm-1": 208, "symmetry": "E2", "relative_intensity": null, "raman_active": true, "kinetic_energy": "Na 60%, Ga 34%"}, {"frequency_cm-1": 209, "symmetry": "A2", "relative_intensity": null, "raman_active": false, "kinetic_energy": "Na 87%"}, {"frequency_cm-1": 213, "symmetry": "B2", "relative_intensity": null, "raman_active": false, "kinetic_energy": "Na 83%"}, {"frequency_cm-1": 218, "symmetry": "E1 (⊥ c)", "relative_intensity": 90, "raman_active": true, "kinetic_energy": "Na 87%"}, {"frequency_cm-1": 223, "symmetry": "E2", "relative_intensity": null, "raman_active": true, "kinetic_energy": "As 36%, Na 32%, Ga 32%", "motion": "stretches Ga–As antisymmetrically"}, {"frequency_cm-1": 233, "symmetry": "E1 (⊥ c)", "relative_intensity": 47, "raman_active": true, "kinetic_energy": "Ga 55%, As 35%", "motion": "stretches Ga–As antisymmetrically"}]}, "ground_state": {"method": "r²SCAN+rVV10", "program": "dft", "energy_above_hull_meV_per_atom": 0, "magnetic_order": "none"}, "notes_on_the_results": {"notes": ["The second strongest line, at 218 cm⁻¹, is 90% as strong as the strongest, so a small error could make them change places.", "The Born charges, as means over directions and each element's atoms, are 1.11 for Na, 2.13 for Sr, 1.66 for Ga and −2.84 for As. A line's dipole needn't follow from the mean Born charges, since their principal values run from 0.74 to 1.48 for Na, from 0.99 to 3.13 for Sr and from −4.14 to −2.42 for As.", "The remaining notes are on the crystal's structure and ground state.", "At its size, the gap in r²SCAN+rVV10 is typically 20 to 40% too narrow, by our tests, and can be under half the real one."]}, "run_times": {"this_property": ["r²SCAN+rVV10 finite-difference Γ-point phonons with their ground state (22 atoms, 80 k-points): 5.6 min on 16 vCPUs (Intel Xeon).", "r²SCAN DFPT permittivity and Born charges with their ground state (22 atoms, 80 k-points, further k-points of its own for the field's response): 1.8 min on 16 vCPUs (AMD EPYC).", "Together these used 2.0 vCPU-hours."]}}